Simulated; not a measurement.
{"formula": "HfN", "space_group": "Fm-3m", "property": "surface energy and work function", "of": {"face": "(1 0 0)", "termination": "HfN, with HfN at 2.26 Å beneath it as cut"}, "method": {"name": "r²SCAN on a slab", "program": "dft", "known_error": "In our r²SCAN tests, work functions were 0.2 eV too low on average and up to 0.7 (37 faces of 16 crystals), and five elements' mean surface energies within 21% of measurement; compounds' are untested."}, "notes": ["The surface stress is rough: in our test on one face of a metal, it went from 0.8 to 1.9 N/m with the mesh and the thickness.", "The cut breaks 39.1 Hf–Hf (3.20 Å) and 19.5 Hf–N (2.26 Å) bonds per nm², for the two new faces together.", "The slab is bare and stoichiometric. A learned potential (PET-OMat) chose its cut and starting positions, from which r²SCAN relaxed it. A reconstruction may have been missed, and no other thickness was tried.", "The values leave out spin–orbit coupling.", "The remaining notes are on the crystal's structure and ground state.", "A real form can lie above another if it is made at high pressure or temperature. DFT can also misrank two forms, as r²SCAN puts rutile above anatase, and hcp Co above bcc."], "caution": "The crystal's structure or ground state is in some doubt; see the notes after the results.", "structure": {"cell": {"a": 4.525}, "sites": [["Hf", "4a", 0, 0, 0], ["N", "4b", 0.5, 0.5, 0.5]], "relaxed_in": "r²SCAN", "starting_structure": "a measured one from the Crystallography Open Database", "slab": {"atoms": 14, "thickness_A": 15.8, "surface_cell": {"a": 3.2, "b": 3.2, "gamma": 90.0}}}, "values": {"surface_energy_J_per_m2": 1.67, "work_function_eV": 2.11, "tensile_surface_stress_averaged_over_directions_N_per_m": 4.4, "outer_atoms_move_out_from_slab_middle_A": {"Hf": -0.11, "N": 0.07}}, "measured": ["Measured on HfN (Fm-3m): work function 3.7 eV."], "ground_state": {"method": "r²SCAN", "program": "dft", "energy_above_hull_meV_per_atom": 39, "magnetic_order": "none"}, "notes_on_the_results": {"notes": ["The remaining notes are on the crystal's structure and ground state.", "The crystal lies 39 meV per atom above another structure of this formula, one from OQMD in space group P6_3/mmc."]}, "run_times": {"this_property": ["The learned potential PET-OMat, screening and relaxations of candidate slabs, 3 runs (at most 112 atoms): from 17 s (1 face) to 40 s (7 faces) on 16 vCPUs (AMD EPYC), summing to 90 s.", "r²SCAN relaxation in a fixed cell, 5 runs (cell with vacuum): from 31 s (12 atoms, 144 k-points, 5 steps) to 4.4 min (40 atoms, 48 k-points, 5 steps) on 16 vCPUs, summing to 9.4 min.", "r²SCAN single point, 7 runs: from 11 s (2 atoms, 7,225 k-points) to 42 s (4 atoms, 4,428 k-points) on 4 vCPUs (AMD EPYC), summing to 2.9 min.", "r²SCAN single point, 3 runs (cell with vacuum): from 31 s (24 atoms, 170 k-points) to 64 s (40 atoms, 108 k-points) on 16 vCPUs (AMD EPYC), summing to 2.1 min.", "Together these used 3.7 vCPU-hours.", "These runs were for 5 cuts of its faces together."]}}